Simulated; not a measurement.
{"formula": "Sr7Ag2Au2", "space_group": "Imm2", "property": "Bader charges", "method": {"name": "r²SCAN, with Bader's analysis of the density", "program": "our DFT code", "known_error": "In our tests on over 100 crystals, our DFT code's and VASP's mean charges of an element differed by 0.01 e in the median, and by about 0.3 e at most, in perchlorates, where our DFT code's match a calculation with all the electrons."}, "notes": ["Sites are numbered by element in the order of the structure's list, and are given only where an element's atoms differ by 0.05 e or more.", "A Bader charge is not an oxidation state: in a salt it's usually smaller, and in an alloy it also counts how the atoms share the space.", "Our own script averages the atoms' charges, and gives any maximum of the density on a bond between two like atoms of a non-metal or metalloid to those atoms.", "Electrons between the atoms, as in an electride, count as an atom's unless the density has a maximum there.", "The values leave out spin–orbit coupling."], "structure": {"cell": {"a": 4.391, "b": 17.118, "c": 10.594}, "sites": [["Sr", "2a", 0, 0, 0], ["Sr", "4d", 0, 0.115, 0.396], ["Sr", "4d", 0, 0.3102, 0.6047], ["Sr", "4d", 0, 0.3663, 0.2415], ["Ag", "2a", 0, 0, 0.6617], ["Ag", "2b", 0, 0.5, 0.7271], ["Au", "4d", 0, 0.2413, 0.8963]], "relaxed_in": "r²SCAN", "starting_structure": "a calculated one from the Alexandria database"}, "values": {"mean_charges_e": {"Sr": 1.17, "Ag": -1.85, "Au": -2.24}, "charges_of_unlike_sites_e": {"Sr1": 1.09, "Sr2": 1.23, "Sr3": 1.11, "Sr4": 1.2, "Ag1": -1.7, "Ag2": -2.0}, "mean_basin_volumes_Å3": {"Sr": 26.0, "Ag": 53.7, "Au": 54.3}}, "ground_state": {"method": "r²SCAN", "program": "our DFT code", "energy_above_hull_meV_per_atom": 34, "magnetic_order": "none"}, "run_times": {"this_property": ["Our DFT code, r²SCAN single point with Bader charges (11 atoms, 225 k-points): 71 s on 4 vCPUs (AMD EPYC)."]}}